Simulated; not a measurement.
{"formula": "VMoGaC", "space_group": "P-6m2", "property": "electric field gradients and quadrupole couplings", "method": {"name": "r²SCAN", "program": "dft", "known_error": "In our tests on 74 crystals, none a known magnet or with a U, 83 quadrupole couplings lay typically 10% from the measured ones, but small ones can be far off, and in four salts with nearly degenerate d orbitals Fe's Mössbauer splittings were mostly 1.6 to 3 times too large."}, "notes": ["The gradients are for atoms at rest. Vzz is the tensor's principal value of largest size. A coupling is the size of eQVzz/h, for the isotope's tabulated quadrupole moment Q (Stone, IAEA, INDC(NDS)-0833, 2021). A site's number counts its element's sites in the structure's order.", "The gradients are those of the magnetic state, whose order, uneven filling of the orbitals or slight distortion can give a site a gradient or an asymmetry that the structure's symmetry forbids. Where it makes a site's atoms differ, the largest is given. An NQR line leaves out the hyperfine field of that order, which would split it."], "caution": "Some of these results are doubtful; see the notes after them.", "values": {"sites": {"V": {"Vzz_1e21_V_per_m2": 0.57, "asymmetry": 0.0, "isotope": "51V", "quadrupole_coupling_size_MHz": 0.717, "highest_NQR_line_MHz": 0.154}, "Mo": {"Vzz_1e21_V_per_m2": 1.99, "asymmetry": 0.0, "isotope": "95Mo", "quadrupole_coupling_size_MHz": 1.06, "highest_NQR_line_MHz": 0.317}, "Ga1": {"Vzz_1e21_V_per_m2": -12.9, "asymmetry": 0.0, "Vzz_axis": "along c", "isotope": "69Ga", "quadrupole_coupling_size_MHz": 53.2, "highest_NQR_line_MHz": 26.6}, "Ga2": {"Vzz_1e21_V_per_m2": -12.4, "asymmetry": 0.0, "Vzz_axis": "along c", "isotope": "69Ga", "quadrupole_coupling_size_MHz": 51.4, "highest_NQR_line_MHz": 25.7}, "C": {"Vzz_1e21_V_per_m2": -0.01}}}, "structure": {"cell": {"a": 2.991, "c": 12.908}, "sites": [["V", "2g", 0, 0, 0.3408], ["Mo", "2h", "1/3", "2/3", 0.1654], ["Ga", "1a", 0, 0, 0], ["Ga", "1d", "1/3", "2/3", 0.5], ["C", "2i", "2/3", "1/3", 0.2599]], "relaxed_in": "r²SCAN", "starting_structure": "a calculated one from the Open Quantum Materials Database"}, "ground_state": {"method": "r²SCAN", "program": "dft", "energy_above_hull_meV_per_atom": 34, "magnetic_order": "antiferromagnetic"}, "notes_on_the_results": {"notes": ["By Löwdin's projections, Ga1's p orbital along the axis of Vzz holds 0.96 electrons, and the two across it 0.64 each on average; Ga2's p orbital along the axis of Vzz holds 1.00 electrons, and the two across it 0.68 each on average. These counts move charge from anions to cations, so they compare only between sites with like neighbours, and to about 0.03 electron. In our tests such counts followed large changes of a gradient, but not always those of about 10%.", "At V, Mo and C, a coarser mesh of k-points may change the gradient by up to a quarter, or by 0.04 × 10²¹ V/m² where it is small.", "At C the asymmetry comes out as 0.00. Only Vzz is given as a value, and it shows only that the gradient is near zero, since in a metal so small a one may be mostly the k-mesh's noise.", "The remaining notes are on the crystal's structure and ground state.", "DFT often gives a metal weak moments that the real one lacks, so this one's may not be real."]}, "run_times": {"this_property": ["r²SCAN single point with electric field gradients, 2 runs (8 atoms, spin-polarised): 43 s (2,205 k-points) and 93 s (5,103 k-points) on 16 vCPUs (AMD EPYC).", "r²SCAN single point (8 atoms, 1,156 k-points, spin-polarised): 36 s on 16 vCPUs (AMD EPYC).", "Together these used 46 vCPU-minutes."]}}